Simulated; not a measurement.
{"formula": "SrBiGaO5", "space_group": "C2/c", "property": "Seebeck coefficient against doping and temperature", "of": {"carriers": "electrons"}, "method": {"name": "Boltzmann equation at a constant relaxation time, on r²SCAN's bands with spin–orbit coupling", "program": "The DFT code and BoltzTraP2 26.3.1", "known_error": "In our only tests with gaps over 1 eV in r²SCAN, on three oxides and TiCoSb, whose gaps reach 2.2 eV, it fell short of all 14 measured coefficients, typically by a third."}, "notes": ["BoltzTraP2 interpolated the bands from 224 k-points that symmetry leaves distinct, and misses further points near the edges by about 1 meV.", "Each mass is that of one parabolic band with as many electrons and the same conductivity or Seebeck coefficient.", "The values without an axis are for grains of all orientations side by side. In so low a symmetry the axes are the conductivity's principal ones, which are found anew at each doping and temperature.", "While one sign of carrier conducts, the coefficient depends on how the relaxation time changes with energy, and not on its length. The second set of values has scattering in proportion to the density of states, which in doped crystals missed measurements by more, nearly always falling short, and sometimes had the wrong sign.", "The highest power factor is sought among the dopings of 10¹⁷ to 10²¹ per cm³ that give the coefficient the carriers' own sign, and leave the Fermi level within 0.5 eV of the gap.", "Doping only moves the Fermi level in the static crystal's bands, which is crude at 10²¹ per cm³. Phonon drag and polarons are left out, and whether the crystal can be so doped or so heated isn't calculated.", "The remaining notes are on the crystal's structure and ground state.", "The gap in r²SCAN is typically 20 to 30% too narrow, by our tests."], "caution": "Some of these results are doubtful; see the notes after them.", "structure": {"cell": {"a": 7.015, "b": 9.51, "c": 7.6, "beta": 114.2}, "sites": [["Sr", "4e", 0, 0.3388, 0.25], ["Bi", "4a", 0, 0, 0], ["Ga", "4e", 0, 0.6887, 0.25], ["O", "4e", 0, 0.083, 0.25], ["O", "8f", 0.1067, 0.2041, 0.6089], ["O", "8f", 0.1869, 0.4383, 0.9207]], "relaxed_in": "r²SCAN", "starting_structure": "a calculated one from the Alexandria database"}, "values": {"net_doping_per_cm3": [1e+18, 1e+19, 1e+20, 1e+21], "seebeck_coefficient_microvolt_per_K": {"300 K": [-370, -183, -56, null], "600 K": [-462, -268, -105, null], "900 K": [-518, -322, -146, null]}, "seebeck_coefficient_with_scattering_by_density_of_states_microvolt_per_K": {"300 K": [-317, -138, -29, null], "600 K": [-407, -215, -61, null], "900 K": [-459, -264, -92, null]}, "seebeck_coefficient_by_axis_microvolt_per_K": {"best conducting": {"300 K": [-370, -183, -55, null], "600 K": [-462, -268, -105, null], "900 K": [-518, -322, -145, null]}, "second": {"300 K": [-370, -183, -56, null], "600 K": [-462, -268, -105, null], "900 K": [-518, -322, -146, null]}, "third": {"300 K": [-370, -183, -56, null], "600 K": [-462, -268, -105, null], "900 K": [-519, -323, -147, null]}}, "conductivity_over_relaxation_time_1e18_per_ohm_m_s": {"300 K": [0.071, 0.69, 6.1, null], "600 K": [0.066, 0.65, 5.9, null], "900 K": [0.061, 0.61, 5.6, null]}, "conductivity_over_relaxation_time_by_axis_1e18_per_ohm_m_s": {"best conducting": {"300 K": [0.075, 0.73, 6.4, null], "600 K": [0.069, 0.69, 6.2, null], "900 K": [0.064, 0.64, 5.9, null]}, "second": {"300 K": [0.072, 0.71, 6.3, null], "600 K": [0.067, 0.67, 6.0, null], "900 K": [0.063, 0.62, 5.7, null]}, "third": {"300 K": [0.065, 0.64, 5.6, null], "600 K": [0.06, 0.6, 5.4, null], "900 K": [0.056, 0.56, 5.1, null]}}, "undoped_seebeck_coefficient_microvolt_per_K": {"900 K": -797}, "undoped_seebeck_coefficient_with_scattering_by_density_of_states_microvolt_per_K": {"900 K": -880}, "undoped_seebeck_coefficient_by_axis_microvolt_per_K": {"best conducting": {"900 K": -731}, "second": {"900 K": -884}, "third": {"900 K": -776}}, "undoped_conductivity_over_relaxation_time_1e18_per_ohm_m_s": {"900 K": 0.00048}, "undoped_conductivity_over_relaxation_time_by_axis_1e18_per_ohm_m_s": {"best conducting": {"900 K": 0.00051}, "second": {"900 K": 0.00049}, "third": {"900 K": 0.00045}}, "undoped_carriers_of_each_sign_per_cm3": {"900 K": 7300000000000000.0}, "fermi_level_above_the_conduction_band_bottom_eV": {"300 K": [-0.04, 0.03, 0.19, null], "600 K": [-0.15, -0.02, 0.17, null], "900 K": [-0.27, -0.09, 0.15, null]}, "conductivity_mass_in_electron_masses": {"300 K": [0.4, 0.41, 0.46, null], "600 K": [0.43, 0.43, 0.48, null], "900 K": [0.46, 0.47, 0.51, null]}, "seebeck_mass_in_electron_masses": {"300 K": [0.38, 0.38, 0.4, null], "600 K": [0.39, 0.39, 0.41, null], "900 K": [0.4, 0.41, 0.42, null]}, "highest_power_factor_over_relaxation_time_1e10_W_per_m_K2_s": {"300 K": 2.5, "600 K": 6.7, "900 K": 12}, "doping_at_that_power_factor_per_cm3": {"300 K": 2e+19, "600 K": 6e+19, "900 K": 1e+20}, "seebeck_coefficient_at_that_power_factor_microvolt_per_K": {"300 K": -132, "600 K": -137, "900 K": -138}, "gap_of_these_bands_eV": 1.65}, "ground_state": {"method": "r²SCAN", "program": "dft", "energy_above_hull_meV_per_atom": 10, "magnetic_order": "none"}, "notes_on_the_results": {"notes": ["The bands have a gap of 1.65 eV, against a gap of 1.62 eV without spin–orbit coupling.", "Within 0.3 eV of their bottom, the conduction bands have minima at Γ (one valley).", "The undoped values hang on the gap, and the coefficient above all on the assumption that electrons and holes have the same relaxation time. At 900 K they hold only for a perfect crystal, since a real one's defects can outnumber so few carriers. At 900 K the coefficient can be tens of μV/K off, since the sums count no state over 18 kT from the Fermi level. At 300 and 600 K the gap is too wide for the sums to give them.", "A null Seebeck coefficient at one doping is where the Fermi level would lie over 0.5 eV beyond the gap, which wasn't calculated."]}, "run_times": {"this_property": ["r²SCAN+SOC single point with band energies, 3 runs (16 atoms, 45 k-points): from 14 s (bands at 55 k-points) to 60 s (bands at 161 k-points) on 16 vCPUs, summing to 90 s.", "BoltzTraP2, band interpolation and Boltzmann transport (16 atoms, 15 bands, 224 irreducible k-points): 7 s on 4 vCPUs (AMD EPYC).", "BoltzTraP2, band interpolation and search for valleys (16 atoms, 15 bands, 224 irreducible k-points): 3 s on 4 vCPUs (AMD EPYC).", "Together these used 25 vCPU-minutes."]}}